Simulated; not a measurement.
{"formula": "Y3RuZn2", "space_group": "P4/mmm", "property": "electric field gradients and quadrupole couplings", "method": {"name": "r²SCAN", "program": "dft", "known_error": "In our tests on 74 crystals, 83 quadrupole couplings of various elements lay typically 10% from the measured ones, and within 25% four times in five, though small ones can be far off."}, "notes": ["The gradients are for atoms at rest. Vzz is the tensor's principal value of largest size. A coupling is the size of eQVzz/h, for the isotope's tabulated quadrupole moment Q (Stone, IAEA, INDC(NDS)-0833, 2021). A site's number counts its element's sites in the structure's order."], "caution": "Some of these results are doubtful; see the notes after them.", "structure": {"cell": {"a": 3.5, "c": 10.591}, "sites": [["Y", "1a", 0, 0, 0], ["Y", "2g", 0, 0, 0.3463], ["Ru", "1d", 0.5, 0.5, 0.5], ["Zn", "2h", 0.5, 0.5, 0.1706]], "relaxed_in": "r²SCAN", "starting_structure": "a calculated one from the Alexandria database"}, "values": {"sites": {"Y1": {"Vzz_1e21_V_per_m2": -0.34, "asymmetry": 0.0}, "Y2": {"Vzz_1e21_V_per_m2": 0.55, "asymmetry": 0.0}, "Ru": {"Vzz_1e21_V_per_m2": 3.0, "asymmetry": 0.0, "isotope": "101Ru", "quadrupole_coupling_size_MHz": 33.4, "highest_NQR_line_MHz": 10.0}, "Zn": {"Vzz_1e21_V_per_m2": 0.0}}}, "ground_state": {"method": "r²SCAN", "program": "dft", "energy_above_hull_meV_per_atom": 6, "magnetic_order": "none"}, "notes_on_the_results": {"notes": ["At Zn, Vzz is under 0.005 in size, and is counted as zero.", "At Y1, Y2 and Ru, a coarser mesh of k-points may change the gradient by up to a quarter, or by 0.04 × 10²¹ V/m² where it is small.", "The remaining notes are on the crystal's structure and ground state.", "Another structure of this formula, one built by analogy with a form of Y₃RuRh₂, in space group Cmmm, lies 6 meV per atom below the crystal."]}, "run_times": {"this_property": ["r²SCAN single point with electric field gradients (6 atoms, 3,240 k-points): 12 s on 16 vCPUs (AMD EPYC).", "r²SCAN single point with electric field gradients (6 atoms, 1,352 k-points): 20 s on 4 vCPUs (AMD EPYC).", "Together these used 4.5 vCPU-minutes."]}}